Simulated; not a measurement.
{"formula": "ScRh2Zn", "space_group": "P4/mmm", "property": "relaxed structure and formation energy", "method": {"name": "r²SCAN", "program": "dft", "known_error": "On alloys and other crystals with few anions or none in our tests, it missed measured formation enthalpies by 0.05 eV per atom and volumes by 1.5% on average. Its competing phases and elements may have used one too. Put on one zero, their energies agreed within 0.13 meV per atom in nine of ten, but about one magnetic run in fifty ended in another state."}, "notes": ["A learned potential took the relaxation's first steps, and DFT finished it. No distortion of lower symmetry was looked for, except any that an order of spins or orbitals brings, so the crystal may be unstable against one.", "The hull is built from a list of measured and predicted phases of these elements, in the same method. Most of those were relaxed by a learned potential and then loosely by DFT, which in a few left the potential's cell as it was.", "In our tests the cohesive energies of 22 transition metals missed by 0.4 eV per atom on average, and a compound carries its elements' errors in proportion.", "The states at the Fermi level are averaged over about 0.1 eV.", "The formation energy is relative to hcp Sc (ferromagnetic in r²SCAN, unlike the real metal; the moments lower that metal by about 40 meV per Sc atom), fcc Rh and hcp Zn."], "values": {"formation_energy_eV_per_atom": -0.83, "energy_above_hull_meV_per_atom": 0, "cohesive_energy_eV_per_atom": 4.93, "band_gap_eV": 0.0, "states_at_fermi_level_per_eV_per_atom": 0.35, "unenhanced_sommerfeld_coefficient_mJ_per_K2_per_mol_of_atoms": 0.83, "density_g_per_cm3": 8.93, "volume_Å3_per_atom": 14.69, "magnetic_order": "none", "dimensions_of_bonding": 3, "is_polar": false, "nearest_neighbours_Å": {"Rh–Zn": 2.67, "Sc–Rh": 2.67}, "neighbours": {"Sc": "8 Rh at 2.67 Å, 4 Zn at 3.02 Å and 2 Sc at 3.21 Å", "Rh": "4 Sc at 2.67 Å, 4 Zn at 2.67 Å and 4 Rh at 3.02 Å", "Zn": "8 Rh at 2.67 Å and 4 Sc at 3.02 Å"}, "shortest_distances_of_other_pairs_Å": {"Zn–Zn": 3.21}, "lowest_mixture_of_other_formulas": [{"formula": "Sc2Rh3Zn", "space_group": "P-3m1", "share_of_atoms": 0.5, "formation_energy_eV_per_atom": -0.936, "structure_is_from": "Alexandria"}, {"formula": "ScRh3Zn2", "space_group": "P-3m1", "share_of_atoms": 0.5, "formation_energy_eV_per_atom": -0.716, "structure_is_from": "OQMD"}], "energy_above_that_mixture_meV_per_atom": -4}, "structure": {"cell": {"a": 4.276, "c": 3.215}, "sites": [["Sc", "1a", 0, 0, 0], ["Rh", "2e", 0, 0.5, 0.5], ["Zn", "1c", 0.5, 0.5, 0]], "relaxed_in": "r²SCAN", "before_relaxation": {"source": "a calculated one from the Open Quantum Materials Database", "space_group": "P4/mmm", "cell": {"a": 4.311, "c": 3.254}, "sites": [["Sc", "1a", 0, 0, 0], ["Rh", "2e", 0, 0.5, 0.5], ["Zn", "1c", 0.5, 0.5, 0]]}}, "notes_on_the_results": {"notes": ["Another structure of this formula, one from the Materials Project in space group Fm-3m, lies 9 meV per atom above the crystal.", "The relaxed crystal is itself among the listed phases, one from OQMD.", "No lower state came from starting with parallel spins."]}, "run_times": {"relaxation_and_ground_state": ["The learned potential PET-MAD, first guess at the structure, which DFT may not use (4 atoms): 8 s on 4 vCPUs (Intel Xeon).", "r²SCAN single point, 4 runs (4 atoms): from 6 s (504 k-points, light settings) to 8 s (504 k-points, spin-polarised, light settings) on 4 vCPUs (AMD EPYC), summing to 28 s.", "r²SCAN relaxation (4 atoms, 576 k-points, 4 steps): 10 s on 4 vCPUs (AMD EPYC).", "r²SCAN relaxation (4 atoms, 3,388 k-points, 6 steps): 18 s on 16 vCPUs (AMD EPYC).", "r²SCAN single point with band energies (4 atoms, 768 k-points, bands at 326 k-points): 9 s on 4 vCPUs (AMD EPYC).", "Together these used 8.5 vCPU-minutes."]}}